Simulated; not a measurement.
{"formula": "Ca3N2", "space_group": "R-3c", "property": "elastic stiffness", "method": {"name": "r²SCAN, from the stresses under strains of about 1% with the atoms relaxed, at 0 K", "program": "dft", "known_error": "In our tests of r²SCAN on semiconductors and insulators without moments, the bulk modulus was typically 6% from the measured one (167 crystals), and the shear modulus 4%, mostly too high (57)."}, "notes": ["The constants are the independent ones, in Voigt's notation, with x along a and y in the plane of a and b.", "The first three moduli are a polycrystal's, as Hill's means of Reuss's and Voigt's bounds, and they give the sound speeds and the Debye temperature. The hydrostatic bulk modulus is a single crystal's, in the limit of zero pressure. The minimum conductivity is Cahill's estimate of what vibrations alone would carry in the same solid fully disordered, at high temperature, and isn't the crystal's.", "An elastically stable crystal can still have unstable vibrations.", "The remaining notes are on the crystal's structure and ground state.", "A real form can lie above another if it is made at high pressure or temperature. DFT can also misrank two forms, as r²SCAN puts rutile above anatase, and hcp Co above bcc.", "The gap in r²SCAN is typically 20 to 30% too narrow, by our tests."], "caution": "The crystal's structure or ground state is in some doubt; see the notes after the results.", "values": {"bulk_modulus_GPa": 77.1, "shear_modulus_GPa": 41.2, "young_modulus_GPa": 105, "poisson_ratio": 0.27, "elastically_stable": true, "elastic_constants_GPa": {"C11": 141, "C12": 60.9, "C13": 42.8, "C33": 123, "C44": 41.0, "C14": 5.5}, "density_g_per_cm3": 2.72, "hydrostatic_bulk_modulus_GPa": 76.5, "bulk_modulus_bounds_GPa": [76.5, 77.6], "shear_modulus_bounds_GPa": [40.8, 41.6], "universal_anisotropy_index": 0.11, "bulk_over_shear_modulus": 1.87, "young_moduli_along_x_y_z_GPa": [108, 108, 105], "linear_compressibilities_along_x_y_z_per_TPa": [3.8, 3.8, 5.47], "longitudinal_sound_speed_km_per_s": 6.97, "transverse_sound_speed_km_per_s": 3.89, "mean_sound_speed_km_per_s": 4.33, "debye_temperature_K": 491, "minimum_lattice_thermal_conductivity_W_per_m_K": 1.2}, "measured": ["Measured on Ca3N2 (hexagonal): density 2.63 g/cm³ (290 K).", "Measured on Ca3N2 (cubic, Ia-3): density 2.54 g/cm³."], "structure": {"cell": {"a": 6.162, "c": 16.507}, "sites": [["Ca", "18e", 0.2991, 0, 0.25], ["N", "12c", 0, 0, 0.1461]], "relaxed_in": "r²SCAN", "starting_structure": "a calculated one from the Materials Project"}, "ground_state": {"method": "r²SCAN", "program": "dft", "energy_above_hull_meV_per_atom": 17, "magnetic_order": "none"}, "notes_on_the_results": {"notes": ["The remaining notes are on the crystal's structure and ground state.", "The crystal lies 17 meV per atom above another structure of this formula, one from the Materials Project in space group Ia-3."]}, "run_times": {"this_property": ["r²SCAN relaxation in a fixed cell for the elastic constants, 3 runs (10 atoms, 100 k-points, 3 steps): 6 to 8 s each on 16 vCPUs (Intel Xeon), summing to 21 s.", "r²SCAN relaxation in a fixed cell for the elastic constants (10 atoms, 100 k-points, 3 steps): 10 s on 4 vCPUs (AMD EPYC 9R45).", "Together these used 6.3 vCPU-minutes."]}}